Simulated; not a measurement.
{"formula": "Mg13Al16", "space_group": "I-43m", "property": "orbital make-up of the electronic states", "method": {"name": "r²SCAN, with Löwdin's projections of the states", "program": "our DFT code", "known_error": "In our tests on 61 crystals, our DFT code and VASP agreed within 0.05 eV on a centre and 1 point on a share nine times in ten, but another choice of orbitals often changes a share by 10 to 60% of itself, and typically moves a centre by 0.1 eV, or by 0.3 for an early metal's d and 0.7 for a metal's p."}, "notes": ["Our DFT code projects the states on free atoms' orbitals, made orthogonal by Löwdin's method, and our own script averages over energy, so counts and shares are approximate.", "A shell's centre is the mean energy of the middle 80% of its filled states, over all its element's atoms, and its marks are the means around their 10% and 90% points. Its count includes its share of the bonds, so a formally empty shell has one too.", "Energies are from the Fermi level, and states are counted down to −17 eV. A shell may have gaps between its marks, so its centre is a mean and needn't be a level. Weight in a distant band can pull a mark far out, and the centre too.", "Densities of states are of both spins, and are converged to about 5%, except beside narrow peaks and in dips. Those at the Fermi level are averaged over about 0.1 eV, so beside a steep edge they take in its tail."], "caution": "Some of these results are doubtful; see the notes after them.", "values": {"filled_shells": {"Al 3p": {"electrons_per_atom": 2.6, "centre_eV": -3.54, "lower_mark_eV": -7.3, "upper_mark_eV": -0.9}}, "states_at_the_fermi_level_per_eV_per_atom": 0.4, "mean_states_per_eV_per_atom_in_ranges_from_the_fermi_level": {"−1.5 to 0 eV": 0.34, "−0.3 to 0 eV": 0.36, "0 to 0.3 eV": 0.44, "0 to 1.5 eV": 0.42}, "shares_at_the_fermi_level_percent": {"Al 3p": 50, "the rest": 50}, "states_at_the_fermi_level_per_eV_per_atom_of_its_element": {"Al 3p": 0.36}}, "structure": {"cell": {"a": 10.359}, "sites": [["Mg", "2a", 0, 0, 0], ["Mg", "24g", 0.1415, 0.1415, 0.4486], ["Al", "8c", 0.162, 0.162, 0.162], ["Al", "24g", 0.0902, 0.0902, 0.7248]], "relaxed_in": "r²SCAN", "starting_structure": "a calculated one from the Alexandria database"}, "ground_state": {"method": "r²SCAN", "program": "our DFT code", "energy_above_hull_meV_per_atom": 45, "magnetic_order": "none"}, "notes_on_the_results": {"notes": ["Within 1.5 eV of the Fermi level the density of states, per eV and atom and averaged over about 0.1 eV, is highest (0.52) at +0.70 eV. Within 1.5 eV of the Fermi level it is lowest (0.24) at −0.90 eV.", "The rest of the states lies in shells that aren't named, such as most elements' outer s, or in no orbital, as between the atoms. At the Fermi level it is so large that the named shells are a poor description. Most metals' empty p shells aren't projected on, so their neighbours' counts and shares take in part of that weight."]}, "run_times": {"this_property": ["Our DFT code, r²SCAN single point with density of states (29 atoms, 5×5×5 k-mesh, 9×9×9 k-mesh for the density of states): 36 s on 16 vCPUs (AMD EPYC)."]}}